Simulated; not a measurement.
{"formula": "Y5Pd4In", "space_group": "P4/mmm", "property": "plasma frequency and Fermi velocity", "method": {"name": "r²SCAN", "program": "The DFT code and BoltzTraP2 26.3.1", "known_error": "In our tests on 28 metals, its plasma frequencies missed the measured ones by 13% in the median and were mostly too high, most of all in the magnets Fe and FeSn, at 1.7 and 2.6 times the measured."}, "notes": ["BoltzTraP2 interpolated the bands from 588 irreducible k-points. The sums over the Fermi surface are at 300 K, without spin–orbit coupling. The plasma frequency is Drude's, unscreened. All electrons are taken to have one mean free path λ, which isn't calculated. Correlations that make electrons heavier are left out."], "structure": {"cell": {"a": 3.514, "c": 18.162}, "sites": [["Y", "1a", 0, 0, 0], ["Y", "2g", 0, 0, 0.1924], ["Y", "2g", 0, 0, 0.3829], ["Pd", "2h", 0.5, 0.5, 0.0956], ["Pd", "2h", 0.5, 0.5, 0.2891], ["In", "1d", 0.5, 0.5, 0.5]], "relaxed_in": "r²SCAN", "starting_structure": "a calculated one from the Alexandria database"}, "values": {"plasma_frequency_eV": 4.92, "rms_fermi_velocity_1e5_m_per_s": 6.18, "resistivity_times_mean_free_path_1e-16_ohm_m2": 13.1, "lowest_plasma_frequency_eV": 4.09, "highest_plasma_frequency_eV": 5.29, "resistivity_times_mean_free_path_along_best_axis_1e-16_ohm_m2": 11.3, "resistivity_times_mean_free_path_along_worst_axis_1e-16_ohm_m2": 19.3}, "ground_state": {"method": "r²SCAN", "program": "dft", "energy_above_hull_meV_per_atom": 37, "magnetic_order": "none"}, "notes_on_the_results": {"notes": ["The plasma frequency is 5.29 eV in the ab plane and 4.09 along c, with a root mean square of 4.92. On their own k-mesh, these sums have 0.54 states per eV and atom at the Fermi level.", "The resistivity times λ is 11.3 × 10⁻¹⁶ Ω m² in the ab plane and 19.3 along c, with a harmonic mean of 13.1."]}, "run_times": {"this_property": ["r²SCAN single point with band energies (10 atoms, 256 k-points, bands at 56 k-points): 22 s on 4 vCPUs (AMD EPYC).", "r²SCAN single point with band energies, 6 runs (10 atoms, 256 k-points): from 10 s (bands at 108 k-points) to 20 s (bands at 588 k-points) on 16 vCPUs (AMD EPYC), summing to 1.7 min.", "BoltzTraP2, band interpolation and Boltzmann transport, 4 runs (10 atoms, 8 bands): from 7 s (56 irreducible k-points) to 10 s (264 irreducible k-points) on 4 vCPUs (AMD EPYC), summing to 35 s.", "Together these used 30 vCPU-minutes."]}}